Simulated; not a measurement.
{"formula": "P3N5", "space_group": "C2/c", "property": "point defect", "of": {"defect": "interstitial Cu"}, "method": {"name": "r²SCAN supercell at one k-point, searched from several starting structures in PBEsol, corrected for its size, and set against HSE06's band edges", "program": "VASP 6.6.1, with our DFT code for the band edges and the permittivity, and pydefect 0.10.1 for the correction", "known_error": "This sort of defect wasn't checked systematically, but donors' levels deeper than 0.1 eV were 0.4 eV from measured ones on average, and anion vacancies' 0.6 eV; formation energies were 0.5 eV off for Schottky and Frenkel pairs, nearly all in halides, and a like calculation of neutral oxygen vacancies was 0.8 eV off."}, "notes": ["Charges from +3 to −1 were calculated, in a supercell of 80 atoms whose images lie 9.7 Å apart. There, at one mean-value k-point, away from Γ, VASP relaxed 16 defect structures with PBEsol, and then, with r²SCAN, the best at each charge that the defect held. A relaxation stops, often at its first step in the second functional, once it is predicted to gain under 4 meV more in the first or 8 meV in the second, and that gain is counted. One that runs out of steps may have up to 50 meV left. The size correction (after Kumagai and Oba) uses a static permittivity of 7.7 to 8.7 by axis.", "The remaining notes are on the crystal's structure and ground state.", "A measured crystal that otherwise matches it is reported with a distortion to a lower symmetry, which the calculated one lacks.", "The gap in r²SCAN is typically 20 to 30% too narrow, by our tests."], "caution": "Some of these results are doubtful; see the notes after them.", "structure": {"cell": {"a": 8.132, "b": 5.862, "c": 9.183, "beta": 115.73}, "sites": [["P", "4e", 0, 0.4825, 0.25], ["P", "8f", 0.134, 0.2041, 0.0551], ["N", "4a", 0, 0, 0], ["N", "8f", 0.1315, 0.3612, 0.1914], ["N", "8f", 0.1448, 0.3554, 0.9001]], "relaxed_in": "r²SCAN", "starting_structure": "a measured one from the Crystallography Open Database"}, "values": {"host_band_gap_eV": 5.06, "stable_charges": [2, 1, -1], "transition_levels": [{"charges": "+2/+1", "above_valence_band_eV": 0.23, "below_conduction_band_eV": 4.83}, {"charges": "+1/-1", "above_valence_band_eV": 2.87, "below_conduction_band_eV": 2.18}], "formation_energy_with_fermi_level_at_valence_band_top_eV": {"+2": 0.16, "+1": 0.39, "0": 4.09, "-1": 6.14}, "formation_energy_with_fermi_level_in_mid_gap_eV": 2.92, "growth_for_these_energies": {"chemical_potentials_from_elements_at_0_K_eV": {"Cu": -0.9}, "in_equilibrium_with": ["elemental P", "solid CuP₁₀ from the Materials Project"]}, "unpaired_electrons": {"+2": 1, "+1": 0, "-1": 0}, "capture_of_a_carrier": {"charge_before": 2, "captures": "electron", "zero_phonon_line_eV": 4.83, "relaxation_energy_eV": 0.69, "mean_phonon_energy_meV": 78, "huang_rhys_factor": null, "classical_barrier_to_nonradiative_capture_eV": 6.2, "emission_peak_if_radiative_eV": 4.14, "emission_width_at_300_K_eV": 0.57}}, "ground_state": {"method": "r²SCAN", "program": "our DFT code", "energy_above_hull_meV_per_atom": 0, "magnetic_order": "none"}, "notes_on_the_results": {"notes": ["Aligned by the mean electrostatic potential, HSE06's valence-band top lies 0.64 eV below r²SCAN's, and its conduction-band bottom 0.27 eV above r²SCAN's, whose gap is 4.14 eV with the supercell's settings. Unless it is said below, a deep level stays put while those edges move, so its depth changes by that edge's shift.", "The level (+1/−1) takes more than one electron at once (negative U), and there the charge 0 lies 0.82 eV higher.", "At a charge of +1, it has 3 N at 1.97 to 2.02 Å. At a charge of +2, with one unpaired electron and 51% of the atoms' spin on one Cu, it has 4 N at 1.97 to 2.37 Å. At a charge of −1, it has 3 N at 2.06 to 2.31 Å and 1 P at 2.20 Å, and one P atom has moved 0.9 Å towards it.", "By these energies the crystal can't form from N₂ at 1000 K and 1 bar (−1.03 eV for N), so the growth that needs the least of that gas is taken, whether or not it is the best. From its element at 0 K, whatever else that would form, it costs 0.90 eV less.", "At a charge of +2 the defect can capture an electron from the conduction-band bottom, which frees 4.83 eV. The atoms then move, by 3.1 amu^½ Å in mass-weighted distance, and give 0.69 eV to phonons, so the emission peaks at 4.14 eV. Of that relaxation, 0.24 eV is the correction for the cell's size, mostly for the ions' polarisation beyond it. The motion and its forces are only those within the cell. By the forces that set off that motion, the phonons' mean energy is 78 meV, and so the Huang–Rhys factor is 8.8. That makes the band 0.55 eV wide at half its height in the cold, and 0.57 eV at 300 K. The two states' parabolas cross 6.2 eV up, which is the classical barrier to capture without light. Any error in HSE06's gap passes into these energies. Stiff modes rule the phonons' mean energy, and far softer ones the atoms' motion, so that Huang–Rhys factor can't be trusted. The electron is taken from its band's edge, though by this method it first traps itself in this crystal, by 0.84 eV, which would lower the zero-phonon line by as much. In our tests in GaN, this method's emission peaks were 0.15 to 0.9 eV too low.", "Where Cu has a partly filled d or f shell, its levels are less sure, since r²SCAN misplaces such a shell. That near the valence-band top, and at so high a charge, (+2/+1) may not lie in the gap at all, given the error of the correction for the cell's size.", "With the Fermi level at the valence-band top, the formation energy is 1.96 eV at a charge of +3. By these runs that charge is never stable, and in a larger cell the defect may not keep it.", "The level (+2/+1) lies inside r²SCAN's own valence band, and would leave the gap if it moved with that edge to HSE06's. Each charge's spin was chosen in PBEsol, at a k-point that splits degenerate levels, so a higher one may be the true one. Only its likeliest places were calculated, so a lower one may have been missed. Only the nearest neighbours are listed, so longer bonds may be left out. HSE06 often makes so wide a gap too narrow, by a few tenths of an eV or, in the widest, by over 2 eV, so levels may lie further from one edge or both than is given, and one just inside the true gap may be missed. The edges' error also passes into the formation energies of charged states, and of those with a shallow or localised carrier.", "The remaining notes are on the crystal's structure and ground state.", "The crystal's relaxation began in space group Cc with 16 atoms in the primitive cell, and ended within 0.03 Å of the higher symmetry of space group C2/c."]}, "run_times": {"this_property": ["Our DFT code, r²SCAN single point (16 atoms, 50 k-points): 17 s on 4 vCPUs (Intel Xeon).", "Our DFT code, r²SCAN single point (16 atoms, 192 k-points): 9 s on 16 vCPUs (AMD EPYC).", "Our DFT code, HSE06 single point with band energies (16 atoms, 30 k-points, bands at 2 k-points): 54 s on 16 vCPUs (AMD EPYC).", "Our DFT code, r²SCAN single point with band energies (16 atoms, 120 k-points, bands at 4 k-points): 15 s on 4 vCPUs (AMD EPYC).", "Our DFT code, r²SCAN DFPT Γ-point phonons, permittivity and Born charges with their ground state (16 atoms, 50 k-points, further k-points of its own for the field's response): 37 s on 16 vCPUs (AMD EPYC).", "pydefect, finite-size charge corrections, 20 runs: 2 to 3 s each on 4 vCPUs (AMD EPYC), summing to 57 s.", "Its runs, timed or not, include those on the perfect crystal, and any on an element, but not those behind its hull of competing phases."]}}